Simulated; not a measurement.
{"formula": "NaAgHgCl4", "space_group": "Imma", "property": "Bader charges", "method": {"name": "r²SCAN+rVV10, with Bader's analysis of the density", "program": "our DFT code", "known_error": "In our tests on over 100 crystals, our DFT code's and VASP's mean charges of an element differed by 0.01 e in the median, and by about 0.3 e at most, in perchlorates, where our DFT code's match a calculation with all the electrons."}, "notes": ["Sites are numbered by element in the order of the structure's list, and are given only where an element's atoms differ by 0.05 e or more.", "A Bader charge is not an oxidation state: in a salt it's usually smaller, and in an alloy it also counts how the atoms share the space.", "Our own script averages the atoms' charges, and gives any maximum of the density on a bond between two like atoms of a non-metal or metalloid to those atoms.", "The values leave out spin–orbit coupling.", "The remaining notes are on the crystal's structure and ground state.", "r²SCAN+rVV10 puts Cu's and Ag's filled d levels too high, so such a compound's gap is typically 1 to 2 eV too narrow, and can close."], "caution": "The crystal's structure or ground state is in some doubt; see the notes after the results.", "structure": {"cell": {"a": 8.427, "b": 8.418, "c": 9.16}, "sites": [["Na", "4a", 0, 0, 0], ["Ag", "4c", 0.25, 0.25, 0.25], ["Hg", "4e", 0, 0.25, 0.6532], ["Cl", "8h", 0, 0.0381, 0.2961], ["Cl", "8i", 0.2094, 0.25, -0.035]], "relaxed_in": "r²SCAN+rVV10", "starting_structure": "a calculated one from the Alexandria database"}, "values": {"mean_charges_e": {"Na": 0.88, "Ag": 0.63, "Hg": 0.93, "Cl": -0.61}, "charges_of_unlike_sites_e": {"Cl1": -0.56, "Cl2": -0.66}, "mean_basin_volumes_Å3": {"Na": 8.8, "Ag": 19.5, "Hg": 21.4, "Cl": 28.2}}, "ground_state": {"method": "r²SCAN+rVV10", "program": "our DFT code", "energy_above_hull_meV_per_atom": 24, "magnetic_order": "none"}, "notes_on_the_results": {"notes": ["The remaining notes are on the crystal's structure and ground state.", "The crystal's relaxation moved far from the starting structure."]}, "run_times": {"this_property": ["Our DFT code, r²SCAN+rVV10 single point with Bader charges (14 atoms, 5×5×5 k-mesh): 40 s on 4 vCPUs (Intel Xeon)."]}}